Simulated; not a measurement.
{"formula": "La3ZrSb5", "space_group": "P6_3/mcm", "property": "Bader charges", "method": {"name": "r²SCAN+rVV10, with Bader's analysis of the density", "program": "our DFT code", "known_error": "In our tests on over 100 crystals, our DFT code's and VASP's mean charges of an element differed by 0.01 e in the median, and by about 0.3 e at most, in perchlorates, where our DFT code's match a calculation with all the electrons."}, "notes": ["Sites are numbered by element in the order of the structure's list, and are given only where an element's atoms differ by 0.05 e or more.", "A Bader charge is not an oxidation state: in a salt it's usually smaller, and in an alloy it also counts how the atoms share the space.", "Our own script averages the atoms' charges, and gives any maximum of the density on a bond between two like atoms of a non-metal or metalloid to those atoms.", "Electrons between the atoms, as in an electride, count as an atom's unless the density has a maximum there.", "The values leave out spin–orbit coupling."], "structure": {"cell": {"a": 9.634, "c": 6.373}, "sites": [["La", "6g", 0.3829, 0, 0.25], ["Zr", "2b", 0, 0, 0], ["Sb", "4d", "1/3", "2/3", 0], ["Sb", "6g", 0.7414, 0, 0.25]], "relaxed_in": "r²SCAN+rVV10", "starting_structure": "a calculated one from the Materials Project"}, "values": {"mean_charges_e": {"La": 1.5, "Zr": 1.35, "Sb": -1.17}, "charges_of_unlike_sites_e": {"Sb1": -0.98, "Sb2": -1.3}, "mean_basin_volumes_Å3": {"La": 23.0, "Zr": 16.1, "Sb": 34.2}}, "ground_state": {"method": "r²SCAN+rVV10", "program": "our DFT code", "energy_above_hull_meV_per_atom": 0, "magnetic_order": "none"}, "run_times": {"this_property": ["Our DFT code, r²SCAN+rVV10 single point with Bader charges (18 atoms, 200 k-points): 19 s on 16 vCPUs (AMD EPYC)."]}}